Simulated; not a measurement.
{"formula": "AgAlP2S6", "space_group": "Fdd2", "property": "point defect", "of": {"defect": "As on S's site", "site": ["S", "16b", 0.0054, 0.2762, 0.8421]}, "method": {"name": "HSE06 supercell at one k-point, with the atoms held where r²SCAN left them after a search in PBEsol, and corrected for its size, with a higher spin's energy counted from its closed shell's by a second code", "program": "VASP 6.6.1, with our DFT code for the band gap and the permittivities, our DFT code for the energy of a higher spin against its closed shell, and pydefect 0.10.1 for the correction", "known_error": "Only two deep acceptors' levels were checked, which were 0.06 and 0.13 eV deeper than measured; it binds localised holes less deeply than our study in r²SCAN, by up to 2 eV in the widest gaps. None of those checks against measurement had a state whose energy was counted from its closed shell's by a second code, as one is here."}, "notes": ["The remaining notes are on the crystal's structure and ground state.", "r²SCAN puts Cu's and Ag's filled d levels too high, so such a compound's gap is typically 0.6 to 1.1 eV too narrow, and can close."], "caution": "Some of these results are doubtful; see the notes after them.", "structure": {"cell": {"a": 7.941, "b": 10.835, "c": 20.786}, "sites": [["Ag", "8a", 0, 0, 0], ["Al", "8a", 0, 0, 0.3304], ["P", "16b", 0.1132, 0.4408, 0.671], ["S", "16b", 0.0054, 0.2762, 0.8421], ["S", "16b", 0.0205, 0.2442, 0.5043], ["S", "16b", 0.0297, 0.265, 0.6643]], "relaxed_in": "r²SCAN", "starting_structure": "a guess, made by putting other elements into another crystal's structure, and relaxing or resizing it with learned potentials"}, "values": {"host_band_gap_eV": 3.16, "stable_charges": [1, 0, -1], "transition_levels": [{"charges": "+1/0", "above_valence_band_eV": 0.5, "below_conduction_band_eV": 2.66}, {"charges": "0/-1", "above_valence_band_eV": 1.49, "below_conduction_band_eV": 1.67}]}, "ground_state": {"method": "r²SCAN", "program": "our DFT code", "energy_above_hull_meV_per_atom": 0, "magnetic_order": "none"}, "notes_on_the_results": {"notes": ["Charges from +1 to −1 were calculated, in a supercell of 60 atoms whose images lie 10.8 Å apart. There, at one mean-value k-point, away from Γ, VASP relaxed eleven defect structures with PBEsol, and then, with r²SCAN, the best at each charge that the defect held. A relaxation stops, often at its first step in the second functional, once it is predicted to gain under 4 meV more in the first or 8 meV in the second, and that gain is counted. One that runs out of steps may have up to 50 meV left. The size correction (after Kumagai and Oba) uses a static permittivity of 7.4 to 12.9 by axis. Of three sites it is on the one that is lowest at a charge of −1, by 0.04 and 0.20 eV in PBEsol. Its other charges were started only there, and on another site its levels may differ.", "VASP then ran HSE06 on four of the defect's structures and on the perfect cell, with the atoms held. Those are the states that were stable in r²SCAN or might become so, and the hybrid hasn't tested any other charge. The valence-band top is the perfect cell's highest level, moved by r²SCAN's step from its k-point to the true top, and the gap of 3.2 eV is HSE06's by our DFT code.", "As the Fermi level rises through the gap, the defect's charge goes from +1 to 0, then −1. (+1/0) lies 0.50 eV above the valence-band top and 2.66 eV below the conduction-band bottom. (0/−1) lies 1.49 eV above the valence-band top and 1.67 eV below the conduction-band bottom.", "Counting from the valence-band top, the study from r²SCAN's energies, in the same gap, has (+1/0) unsettled at 0.66 eV; (0/−1) at 1.56 eV. That study's energy at a charge of 0 isn't plain r²SCAN's, whose self-interaction tends to spread a carrier. The trapped hole's energy is taken from its orbital, as calculated in the same structure without that carrier.", "At a charge of −1, it has 1 P at 2.19 Å, 1 Al at 2.51 Å and 1 Ag at 2.59 Å, where S had 1 P at 2.02 Å and 1 Al at 2.44 Å, and lies 0.3 Å off the site. At a charge of 0, with one unpaired electron and 50% of the atoms' spin on one As, it has 1 P at 2.26 Å, 1 Al at 2.55 Å and 1 Ag at 2.67 Å, where S had 1 P at 2.02 Å, 1 Al at 2.44 Å and 1 Ag at 2.80 Å, and lies 0.3 Å off the site. At a charge of +1, with two unpaired electrons and 55% of the atoms' spin on one As, it has 1 P at 2.29 Å and 1 Ag at 2.68 Å, where S had 1 P at 2.02 Å, 1 Al at 2.44 Å and 1 Ag at 2.80 Å (of which 1 Al is now 2.97 Å away), and lies 0.4 Å off the site.", "Where a closed shell's last filled and first empty orbitals lay close in energy and were at least partly localised, our DFT code relaxed it in r²SCAN both without spin and as a triplet. For the charge of +1, where they lay 0.37 eV apart, the triplet lies 0.07 eV higher than the closed shell. So the spin at +1 is unsure in r²SCAN. Our DFT code then ran HSE06 on both spins, each held at its own structure in r²SCAN. The higher spin's energy is VASP's for the closed shell plus our DFT code's difference, and its atoms' spins are our DFT code's, by Hirshfeld's partition. In HSE06 the triplet at +1 is 0.03 eV lower than the closed shell, and takes its place. That is too near for HSE06 to settle the spin. No state with opposed spins and no net moment was sought.", "With self-interaction taken out, the study in r²SCAN traps a hole 1.56 eV from the valence-band top, at a charge of 0. Methods can differ by half an eV or more on such a carrier, even on one structure.", "Each charge's spin was chosen at a k-point that splits degenerate levels, and in PBEsol unless another came close there or a triplet was run as above, so a higher one may be the true one. Only the nearest neighbours are listed, so longer bonds may be left out.", "HSE06 often makes so wide a gap too narrow, by a few tenths of an eV or, in the widest, by over 2 eV, so levels may lie further from one edge or both than is given, and one just inside the true gap may be missed.", "The remaining notes are on the crystal's structure and ground state.", "Only estimates put some other structures of this formula higher, so one may still be lower. They rest on stored DFT results in our DFT code's r²SCAN+rVV10, shifted by a fit to the scale of our DFT code's r²SCAN. Only the shift depends on structures that a learned potential relaxed."]}, "run_times": {"this_property": ["Our DFT code, r²SCAN single point (20 atoms, 32 k-points): 20 s on 4 vCPUs (Intel Xeon).", "Our DFT code, HSE06 single point with band energies (20 atoms, 32 k-points, bands at 1 k-point): 3.0 min on 16 vCPUs (Intel Xeon).", "Our DFT code, r²SCAN single point with band energies (20 atoms, 63 k-points, bands at 4 k-points): 21 s on 4 vCPUs (Intel Xeon).", "Our DFT code, r²SCAN DFPT Γ-point phonons, permittivity and Born charges with their ground state (20 atoms, 32 k-points, further k-points of its own for the field's response): 69 s on 16 vCPUs (Intel Xeon).", "pydefect, finite-size charge corrections, 33 runs: 2 to 4 s each on 4 vCPUs (AMD EPYC), summing to 89 s.", "Our DFT code, r²SCAN relaxation of a supercell's atoms, to compare its spins, 2 runs (60 atoms, 1 k-point): 41 s (3 steps) and 4.1 min (spin-polarised, 8 steps) on 4 vCPUs (Intel Xeon).", "Our DFT code, HSE06 single point of a supercell, to compare its spins, 2 runs (60 atoms, 1 k-point): 2.4 min and 5.3 min (spin-polarised) on 4 vCPUs (Intel Xeon).", "Its runs, timed or not, include those on the perfect crystal, and the semilocal search for the defect's structures."]}}